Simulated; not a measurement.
{"formula": "SrLaGe3", "space_group": "Cmcm", "property": "electric field gradients and quadrupole couplings", "method": {"name": "r²SCAN", "program": "dft", "known_error": "In our tests on 74 crystals, 83 quadrupole couplings of various elements lay typically 10% from the measured ones, and within 25% four times in five, though small ones can be far off."}, "notes": ["The gradients are for atoms at rest. Vzz is the tensor's principal value of largest size. A coupling is the size of eQVzz/h, for the isotope's tabulated quadrupole moment Q (Stone, IAEA, INDC(NDS)-0833, 2021). A site's number counts its element's sites in the structure's order."], "caution": "Some of these results are doubtful; see the notes after them.", "structure": {"cell": {"a": 4.543, "b": 27.383, "c": 4.173}, "sites": [["Sr", "4c", 0, 0.202, 0.25], ["La", "4c", 0, 0.9291, 0.25], ["Ge", "4c", 0, 0.3255, 0.25], ["Ge", "4c", 0, 0.5253, 0.25], ["Ge", "4c", 0, 0.6193, 0.25]], "relaxed_in": "r²SCAN", "starting_structure": "a calculated one from the Alexandria database"}, "values": {"sites": {"Sr": {"Vzz_1e21_V_per_m2": 2.27, "asymmetry": 0.48, "isotope": "87Sr", "quadrupole_coupling_size_MHz": 16.7, "highest_NQR_line_MHz": 2.74}, "La": {"Vzz_1e21_V_per_m2": -4.58, "asymmetry": 0.2, "Vzz_axis": "along c", "isotope": "139La", "quadrupole_coupling_size_MHz": 22.8, "highest_NQR_line_MHz": 4.87}, "Ge1": {"Vzz_1e21_V_per_m2": -10.6, "asymmetry": 0.03, "isotope": "73Ge", "quadrupole_coupling_size_MHz": 50.1, "highest_NQR_line_MHz": 8.35}, "Ge2": {"Vzz_1e21_V_per_m2": -9.33, "asymmetry": 0.5, "isotope": "73Ge", "quadrupole_coupling_size_MHz": 44.2, "highest_NQR_line_MHz": 7.22}, "Ge3": {"Vzz_1e21_V_per_m2": -10.8, "asymmetry": 0.13, "isotope": "73Ge", "quadrupole_coupling_size_MHz": 51.1, "highest_NQR_line_MHz": 8.51}}}, "ground_state": {"method": "r²SCAN", "program": "dft", "energy_above_hull_meV_per_atom": 77, "magnetic_order": "none"}, "notes_on_the_results": {"notes": ["At Sr, Ge1, Ge2 and Ge3, a coarser mesh of k-points may change the gradient by up to a quarter, or by 0.04 × 10²¹ V/m² where it is small."]}, "run_times": {"this_property": ["r²SCAN single point with electric field gradients, 2 runs (10 atoms): 21 s (720 k-points) and 34 s (1,568 k-points) on 16 vCPUs (AMD EPYC)."]}}